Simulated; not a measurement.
{"formula": "NaMgSbS3", "space_group": "P2_1/m", "property": "spin–orbit splittings at the band edges", "method": {"name": "r²SCAN with spin–orbit coupling", "program": "dft", "known_error": "In our tests on 11 semiconductors with no atom heavier than tellurium, r²SCAN's split-off energies were typically 5% under the measured ones (in Carrier and Wei, arXiv:cond-mat/0403409), while its gaps are usually too narrow, and its spin splittings have had only one test against measurement (Sakano et al., arXiv:1205.3005)."}, "notes": ["The bands, and so the gap, were made self-consistent with spin–orbit coupling, with no atom moved.", "The crystal has an inversion, which with time reversal keeps every level twofold, so no band's spins are split.", "Coordinates of k are in the reciprocal axes of the conventional cell.", "The remaining notes are on the crystal's structure and ground state.", "The gap in r²SCAN+rVV10 is typically 20 to 30% too narrow, by our tests.", "With spin–orbit coupling a gap in r²SCAN+rVV10 is usually too narrow, so it needn't be nearer the real one than the gap without."], "caution": "The crystal's structure or ground state is in some doubt; see the notes after the results.", "structure": {"cell": {"a": 6.761, "b": 3.832, "c": 9.616, "beta": 90.7}, "sites": [["Na", "2e", 0.0887, 0.25, 0.1794], ["Mg", "2e", 0.7404, 0.25, 0.4978], ["Sb", "2e", 0.3977, 0.25, 0.8244], ["S", "2e", 0.4166, 0.25, 0.3508], ["S", "2e", 0.7482, 0.25, 1.0165], ["S", "2e", 1.1021, 0.25, 0.6463]], "relaxed_in": "r²SCAN+rVV10", "starting_structure": "a calculated one from the Alexandria database"}, "values": {"r²SCAN_gap_without_the_coupling_eV": 1.63, "r²SCAN_gap_with_the_coupling_eV": 1.52, "valence_top_at": "near k = (0.5, 0.13, 0)", "conduction_bottom_at": "zone-boundary point k = (0, 0, 0.5)", "valence_spin_splitting_meV": 0, "valence_spin_splitting_coefficient_α_eV_Å": 0, "conduction_spin_splitting_meV": 0, "conduction_spin_splitting_coefficient_α_eV_Å": 0}, "ground_state": {"method": "r²SCAN+rVV10", "program": "dft", "energy_above_hull_meV_per_atom": 58, "magnetic_order": "none"}, "notes_on_the_results": {"notes": ["Without the coupling, neither edge is a threefold level that lies clear of the other bands, so no split-off energy is given.", "The remaining notes are on the crystal's structure and ground state.", "The crystal's relaxation moved far from the starting structure."]}, "run_times": {"this_property": ["r²SCAN single point, 2 runs (12 atoms): 9 s (36 k-points) and 24 s (144 k-points) on 4 vCPUs (Intel Xeon).", "r²SCAN single point with band energies (12 atoms, 36 k-points, bands at 96 k-points): 7 s on 16 vCPUs (Intel Xeon).", "r²SCAN single point with band energies (12 atoms, 36 k-points, bands at 41 k-points): 39 s on 4 vCPUs (Intel Xeon).", "r²SCAN+SOC single point with band energies (12 atoms, 36 k-points, with a search for the band edges over many further k-points): 18 s on 16 vCPUs (Intel Xeon).", "Together these used 11 vCPU-minutes."]}}